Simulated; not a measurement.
{"formula": "Cu2FeF9", "space_group": "P-3m1", "property": "phonon spectrum", "method": {"name": "harmonic phonons by finite displacements in r²SCAN+U", "program": "Our DFT code for the forces and phonopy 4.13 for the interpolation, with our own scripts for the force constants and sums", "known_error": "In our tests of r²SCAN, 11 of 136 crystals with a measured structure had an imaginary mode, and in 7 crystals whose lowest mode was at 20i to 73i cm⁻¹, VASP's lay within 9 cm⁻¹ of it."}, "notes": ["The force constants are from frozen waves at 4 distinct wavevectors, on a superlattice that is at least 10 Å across.", "The LO–TO splitting is from Born charges and ε∞ found by perturbation theory in our DFT code with PBEsol+U, on the crystal as relaxed in PBEsol+U, with a U of 7 eV on Cu and 3.5 eV on Fe, so the longitudinal modes and the highest frequency are less sure than the rest.", "The optical frequencies at Γ are without the shift of the longitudinal modes.", "The zone's boundary is listed only where a wave doubles the cell.", "The dispersion's lines are in the reciprocal axes of the conventional cell, and run from Γ up to the wave that doubles the primitive cell. A point with * is interpolated, which is least sure for the lowest branches, and can make a real mode imaginary. At ζ = 0 the longitudinal modes have their shift for that direction.", "A negative frequency is an imaginary one.", "The remaining notes are on the crystal's structure and ground state.", "r²SCAN+U can choose the wrong magnetic order, or give one to a crystal that really has none."], "caution": "Some of these results are doubtful; see the notes after them.", "structure": {"cell": {"a": 5.324, "c": 6.519}, "sites": [["Cu", "2d", "1/3", "2/3", 0.3369], ["Fe", "1a", 0, 0, 0], ["F", "3f", 0.5, 0, 0.5], ["F", "6i", 0.1681, 0.8319, 0.1685]], "relaxed_in": "r²SCAN+U (U = 2.5 eV on Fe)", "starting_structure": "a calculated one, made by putting other elements into a structure from the Materials Project or the Crystallography Open Database and relaxing it with the learned potential PET-OMat"}, "values": {"has_imaginary_modes": true, "most_imaginary_frequency_cm-1": -78, "most_imaginary_at": "A", "highest_frequency_cm-1": 646, "optical_frequencies_at_gamma_cm-1": [33, 50, 50, 81, 81, 81, 177, 177, 177, 231, 234, 234, 241, 241, 245, 246, 250, 250, 305, 305, 311, 311, 328, 330, 492, 492, 513, 513, 557, 559, 559, 612, 620], "highest_longitudinal_frequency_at_gamma_cm-1": 636, "frequencies_at_zone_boundary_cm-1": {"A": [-78, -77, -77, 106, 106, 108, 108, 144, 151, 155, 156, 191, 191, 192, 192, 246, 246, 251, 251, 260, 267, 267, 287, 291, 355, 355, 357, 474, 474, 538, 538, 545, 545, 602, 633, 646], "M": [-77, 107, 113, 117, 124, 125, 139, 156, 169, 169, 178, 179, 190, 191, 208, 213, 216, 217, 234, 249, 255, 257, 273, 328, 339, 364, 364, 473, 514, 523, 537, 543, 549, 571, 618, 621], "L": [44, 81, 88, 88, 114, 121, 121, 133, 177, 179, 181, 194, 200, 204, 215, 217, 218, 221, 231, 240, 247, 253, 313, 314, 328, 334, 383, 493, 514, 528, 530, 539, 553, 554, 611, 618]}, "dispersion_cm-1": {"(ζ, 0, 0)": {"ζ = 0": [0, 0, 0, 33, 50, 50, 81, 81, 81, 177, 177, 177, 231, 234, 236, 241, 245, 247, 250, 250, 253, 305, 308, 311, 311, 328, 330, 492, 492, 513, 513, 557, 559, 612, 620, 629], "ζ = 1/4*": [-57, 70, 73, 77, 84, 111, 119, 124, 125, 166, 181, 186, 208, 213, 223, 230, 235, 241, 245, 249, 261, 262, 275, 286, 347, 353, 370, 482, 490, 522, 525, 549, 554, 600, 614, 627], "ζ = 1/2": [-77, 107, 113, 117, 124, 125, 139, 156, 169, 169, 178, 179, 190, 191, 208, 213, 216, 217, 234, 249, 255, 257, 273, 328, 339, 364, 364, 473, 514, 523, 537, 543, 549, 571, 618, 621]}, "(ζ, ζ, 0)": {"ζ = 0": [0, 0, 0, 33, 50, 50, 81, 81, 81, 177, 177, 177, 231, 234, 236, 241, 245, 247, 250, 250, 253, 305, 308, 311, 311, 328, 330, 492, 492, 513, 513, 557, 559, 612, 620, 629], "ζ = 1/3*": [62, 62, 66, 112, 119, 119, 176, 177, 177, 177, 179, 179, 185, 186, 186, 207, 207, 210, 245, 245, 246, 315, 315, 318, 326, 336, 336, 490, 490, 514, 553, 559, 559, 597, 597, 598], "ζ = 1/2": [-77, 107, 113, 117, 124, 125, 139, 156, 169, 169, 178, 179, 190, 191, 208, 213, 216, 217, 234, 249, 255, 257, 273, 328, 339, 364, 364, 473, 514, 523, 537, 543, 549, 571, 618, 621]}, "(0, 0, ζ)": {"ζ = 0": [0, 0, 0, 33, 50, 50, 81, 81, 81, 177, 177, 177, 234, 234, 236, 241, 241, 247, 250, 250, 258, 305, 305, 311, 311, 328, 331, 492, 492, 513, 513, 559, 559, 608, 620, 636], "ζ = 1/4*": [-60, -55, -55, 62, 62, 83, 109, 109, 116, 171, 181, 181, 206, 216, 216, 239, 239, 255, 259, 259, 269, 275, 275, 310, 341, 341, 348, 482, 482, 525, 525, 554, 554, 604, 631, 637], "ζ = 1/2": [-78, -77, -77, 106, 106, 108, 108, 144, 151, 155, 156, 191, 191, 192, 192, 246, 246, 251, 251, 260, 267, 267, 287, 291, 355, 355, 357, 474, 474, 538, 538, 545, 545, 602, 633, 646]}}, "density_of_states": {"bin_width_cm-1": 40, "percent_of_modes": [1, 3, 10, 8, 12, 15, 11, 4, 6, 3, 0, 1, 6, 9, 3, 6, 0], "percent_imaginary": 2.4}, "mean_frequency_cm-1": null, "zero_point_energy_meV_per_atom": null, "vibrational_entropy_J_per_K_mol_atoms": null, "isochoric_heat_capacity_J_per_K_mol_atoms": null}, "ground_state": {"method": "r²SCAN+U", "program": "our DFT code", "energy_above_hull_meV_per_atom": 26, "magnetic_order": "antiferromagnetic"}, "notes_on_the_results": {"notes": ["There are imaginary modes at 2 of the 4 wavevectors that were calculated. The lowest calculated mode is 78i cm⁻¹ at A. It has 100% of its kinetic energy on F, and moves the atoms mostly perpendicular to c. F moves furthest. So the crystal would distort at 0 K, unless zero-point motion prevents it. Heat can make such a structure stable, which harmonic phonons can't show.", "The sums over the modes don't count as values, since they need every mode to be real. With every imaginary mode, which is 2.4% of all, taken as a real one of the same size, the sums over the zone give a mean frequency of 288 cm⁻¹, a zero-point energy of 53.6 meV per atom, and at 298 K an entropy of 24.2 and a heat capacity of 20.7 J/(K·mol of atoms). The lowest gap in the spectrum runs from 383 to 473 cm⁻¹.", "The forces are those of its calculated antiferromagnetic order at 0 K.", "The remaining notes are on the crystal's structure and ground state.", "The crystal has moments on Cu, which has no U, and in our tests on such compounds the gap in r²SCAN+U was typically a third of HSE06's."]}, "run_times": {"this_property": ["Our DFT code, r²SCAN+U single point (24 atoms, 72 k-points, spin-polarised): 38 s on 4 vCPUs (AMD EPYC).", "Our DFT code, r²SCAN+U single point, 40 runs (spin-polarised): from 17 s (24 atoms, 72 k-points) to 65 s (48 atoms, 36 k-points) on 16 vCPUs, summing to 23 min.", "Our DFT code, PBEsol+U single point (24 atoms, 36 k-points, spin-polarised): 12 s on 4 vCPUs (AMD EPYC).", "Our DFT code, PBEsol+U single point, 2 runs (24 atoms, spin-polarised): 7 s (144 k-points) and 11 s (192 k-points) on 16 vCPUs (AMD EPYC).", "Our DFT code, PBEsol+U relaxation, 2 runs (24 atoms, spin-polarised): 9 s (36 k-points, 6 steps) and 9 s (72 k-points, 2 steps) on 16 vCPUs (AMD EPYC).", "Our DFT code, PBEsol+U single point with band energies, 2 runs (24 atoms, 144 k-points, spin-polarised): 11 s (bands at 11 k-points) and 19 s (bands at 57 k-points) on 16 vCPUs (AMD EPYC).", "Our DFT code, PBEsol+U DFPT permittivity and Born charges with their ground state (24 atoms, 72 k-points, further k-points of its own for the field's response, spin-polarised): 71 s on 16 vCPUs (AMD EPYC).", "phonopy, phonon spectrum and thermal properties from given force constants (12 atoms): 7 s on 4 vCPUs (Intel Xeon).", "phonopy, phonon density of states from given force constants (12 atoms): 3 s on 4 vCPUs (Intel Xeon).", "phonopy, phonon dispersion from given force constants (12 atoms): 1 s on 4 vCPUs (Intel Xeon).", "Together these used 6.8 vCPU-hours."]}}